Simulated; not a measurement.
{"formula": "C10H8AgN2O10V4", "space_group": "P-1", "property": "electric field gradients and quadrupole couplings", "method": {"name": "r²SCAN+rVV10", "program": "dft", "known_error": "In our tests on 74 crystals, none a known magnet or with a U, 83 quadrupole couplings lay typically 10% from the measured ones, but small ones can be far off, and in four salts with nearly degenerate d orbitals Fe's Mössbauer splittings were mostly 1.6 to 3 times too large."}, "notes": ["The gradients are for atoms at rest. Vzz is the tensor's principal value of largest size. A coupling is the size of eQVzz/h, for the isotope's tabulated quadrupole moment Q (Stone, IAEA, INDC(NDS)-0833, 2021). A site's number counts its element's sites in the structure's order.", "The gradients are those of the magnetic state, whose order, uneven filling of the orbitals or slight distortion can give a site a gradient or an asymmetry that the structure's symmetry forbids. Where it makes a site's atoms differ, the largest is given. An NQR line leaves out the hyperfine field of that order, which would split it.", "Our tests had no ²H, and no ¹⁴N in a molecule. Where water or a CH₃, NH₃ or NH₄ group turns, a measured coupling is an average, and can be far smaller.", "The remaining notes are on the crystal's structure and ground state.", "Without a U, r²SCAN+rVV10 can turn an insulating salt or complex with moments into a metal.", "r²SCAN+rVV10 can give a metal moments that are too large, or that the real one lacks, and can choose the wrong order."], "caution": "Some of these results are doubtful; see the notes after them.", "structure": {"cell": {"a": 3.537, "b": 10.353, "c": 20.99, "alpha": 89.56, "beta": 89.28, "gamma": 83.95}, "sites": [["Ag", "2i", 0.0264, 0.0781, 0.2468], ["V", "2i", 0.2376, 0.5197, 0.0593], ["V", "2i", 0.2479, 0.4893, 0.5603], ["V", "2i", 0.2777, 0.4402, 0.2159], ["V", "2i", 0.2825, 0.3803, 0.7051], ["C", "2i", 0.1921, 0.9342, 0.3695], ["C", "2i", 0.2497, 0.0614, 0.863], ["C", "2i", 0.2152, 0.8459, 0.889], ["C", "2i", 0.3358, 0.1463, 0.3742], ["C", "2i", 0.3032, 0.9109, 0.4316], ["C", "2i", 0.3777, 0.087, 0.9228], ["C", "2i", 0.343, 0.8645, 0.9498], ["C", "2i", 0.4457, 0.1305, 0.4368], ["C", "2i", 0.4303, 0.9875, 0.968], ["C", "2i", 0.4363, 0.0104, 0.467], ["O", "2i", 0.1867, 0.6664, 0.0819], ["O", "2i", 0.2057, 0.619, 0.6004], ["O", "2i", 0.2369, 0.5568, 0.2915], ["O", "2i", 0.2394, 0.5436, 0.4671], ["O", "2i", 0.2426, 0.4972, 0.7807], ["O", "2i", 0.2452, 0.5254, 0.9632], ["O", "2i", 0.2747, 0.4257, 0.1307], ["O", "2i", 0.2871, 0.3643, 0.6196], ["O", "2i", 0.3262, 0.2934, 0.2411], ["O", "2i", 0.3233, 0.2352, 0.7312], ["N", "2i", 0.1709, 0.9425, 0.8459], ["N", "2i", 0.2101, 0.0499, 0.3409], ["H", "2i", 0.0838, 0.8595, 0.3414], ["H", "2i", 0.2105, 0.1373, 0.8271], ["H", "2i", 0.1446, 0.7515, 0.8741], ["H", "2i", 0.3492, 0.2378, 0.3496], ["H", "2i", 0.2829, 0.8146, 0.4509], ["H", "2i", 0.4371, 0.185, 0.9324], ["H", "2i", 0.3672, 0.7825, 0.9823], ["H", "2i", 0.546, 0.2128, 0.4602]], "relaxed_in": "r²SCAN+rVV10", "starting_structure": "a measured one from the Crystallography Open Database"}, "values": {"sites": {"Ag": {"Vzz_1e21_V_per_m2": -24.7, "asymmetry": 0.3}, "V1": {"Vzz_1e21_V_per_m2": 2.88, "asymmetry": 0.43, "Vzz_axis": "at 17° to its shortest bond (to O)", "isotope": "51V", "quadrupole_coupling_size_MHz": 3.62, "highest_NQR_line_MHz": 0.76}, "V2": {"Vzz_1e21_V_per_m2": 2.69, "asymmetry": 0.15, "Vzz_axis": "towards a neighbouring O", "isotope": "51V", "quadrupole_coupling_size_MHz": 3.39, "highest_NQR_line_MHz": 0.724}, "V3": {"Vzz_1e21_V_per_m2": 3.06, "asymmetry": 0.28, "Vzz_axis": "at 15° to its shortest bond (to O)", "isotope": "51V", "quadrupole_coupling_size_MHz": 3.85, "highest_NQR_line_MHz": 0.818}, "V4": {"Vzz_1e21_V_per_m2": 2.79, "asymmetry": 0.1, "Vzz_axis": "at 18° to its shortest bond (to O)", "isotope": "51V", "quadrupole_coupling_size_MHz": 3.51, "highest_NQR_line_MHz": 0.752}, "C1": {"Vzz_1e21_V_per_m2": 3.16, "asymmetry": 0.91}, "C2": {"Vzz_1e21_V_per_m2": 3.18, "asymmetry": 0.93}, "C3": {"Vzz_1e21_V_per_m2": 3.08, "asymmetry": 0.9}, "C4": {"Vzz_1e21_V_per_m2": 3.4, "asymmetry": 0.88}, "C5": {"Vzz_1e21_V_per_m2": 2.84, "asymmetry": 0.1}, "C6": {"Vzz_1e21_V_per_m2": 3.29, "asymmetry": 0.17}, "C7": {"Vzz_1e21_V_per_m2": 2.85, "asymmetry": 0.09}, "C8": {"Vzz_1e21_V_per_m2": 2.88, "asymmetry": 0.08}, "C9": {"Vzz_1e21_V_per_m2": 3.35, "asymmetry": 0.35}, "C10": {"Vzz_1e21_V_per_m2": 3.34, "asymmetry": 0.34}, "O1": {"Vzz_1e21_V_per_m2": -1.04, "asymmetry": 0.32, "isotope": "17O", "quadrupole_coupling_size_MHz": 0.644, "highest_NQR_line_MHz": 0.189}, "O2": {"Vzz_1e21_V_per_m2": -1.02, "asymmetry": 0.36, "isotope": "17O", "quadrupole_coupling_size_MHz": 0.631, "highest_NQR_line_MHz": 0.185}, "O3": {"Vzz_1e21_V_per_m2": -3.63, "asymmetry": 0.75, "isotope": "17O", "quadrupole_coupling_size_MHz": 2.25, "highest_NQR_line_MHz": 0.62}, "O4": {"Vzz_1e21_V_per_m2": 3.29, "asymmetry": 0.89, "isotope": "17O", "quadrupole_coupling_size_MHz": 2.03, "highest_NQR_line_MHz": 0.548}, "O5": {"Vzz_1e21_V_per_m2": -3.62, "asymmetry": 0.8, "isotope": "17O", "quadrupole_coupling_size_MHz": 2.24, "highest_NQR_line_MHz": 0.613}, "O6": {"Vzz_1e21_V_per_m2": 3.36, "asymmetry": 0.97, "isotope": "17O", "quadrupole_coupling_size_MHz": 2.08, "highest_NQR_line_MHz": 0.553}, "O7": {"Vzz_1e21_V_per_m2": -4.26, "asymmetry": 0.21, "isotope": "17O", "quadrupole_coupling_size_MHz": 2.63, "highest_NQR_line_MHz": 0.784}, "O8": {"Vzz_1e21_V_per_m2": -3.74, "asymmetry": 0.11, "isotope": "17O", "quadrupole_coupling_size_MHz": 2.31, "highest_NQR_line_MHz": 0.692}, "O9": {"Vzz_1e21_V_per_m2": 0.9, "asymmetry": 0.91, "isotope": "17O", "quadrupole_coupling_size_MHz": 0.56, "highest_NQR_line_MHz": 0.15}, "O10": {"Vzz_1e21_V_per_m2": 0.65, "asymmetry": 0.55, "isotope": "17O", "quadrupole_coupling_size_MHz": 0.401, "highest_NQR_line_MHz": 0.114}, "N1": {"Vzz_1e21_V_per_m2": -5.89, "asymmetry": 0.2, "isotope": "14N", "quadrupole_coupling_size_MHz": 2.91, "highest_NQR_line_MHz": 2.32}, "N2": {"Vzz_1e21_V_per_m2": -5.82, "asymmetry": 0.19, "isotope": "14N", "quadrupole_coupling_size_MHz": 2.88, "highest_NQR_line_MHz": 2.29}, "H1": {"Vzz_1e21_V_per_m2": 2.78, "asymmetry": 0.08, "isotope": "2H", "quadrupole_coupling_size_MHz": 0.192, "highest_NQR_line_MHz": 0.148}, "H2": {"Vzz_1e21_V_per_m2": 2.71, "asymmetry": 0.08, "isotope": "2H", "quadrupole_coupling_size_MHz": 0.187, "highest_NQR_line_MHz": 0.144}, "H3": {"Vzz_1e21_V_per_m2": 2.77, "asymmetry": 0.09, "isotope": "2H", "quadrupole_coupling_size_MHz": 0.191, "highest_NQR_line_MHz": 0.147}, "H4": {"Vzz_1e21_V_per_m2": 2.77, "asymmetry": 0.07, "isotope": "2H", "quadrupole_coupling_size_MHz": 0.191, "highest_NQR_line_MHz": 0.147}, "H5": {"Vzz_1e21_V_per_m2": 2.88, "asymmetry": 0.07, "isotope": "2H", "quadrupole_coupling_size_MHz": 0.199, "highest_NQR_line_MHz": 0.153}, "H6": {"Vzz_1e21_V_per_m2": 2.84, "asymmetry": 0.08, "isotope": "2H", "quadrupole_coupling_size_MHz": 0.196, "highest_NQR_line_MHz": 0.151}, "H7": {"Vzz_1e21_V_per_m2": 2.85, "asymmetry": 0.07, "isotope": "2H", "quadrupole_coupling_size_MHz": 0.197, "highest_NQR_line_MHz": 0.151}, "H8": {"Vzz_1e21_V_per_m2": 2.91, "asymmetry": 0.06, "isotope": "2H", "quadrupole_coupling_size_MHz": 0.201, "highest_NQR_line_MHz": 0.154}}}, "ground_state": {"method": "r²SCAN+rVV10", "program": "dft", "energy_above_hull_meV_per_atom": 188, "magnetic_order": "ferromagnetic", "kind_of_order_is_decided_in_this_method": false}, "notes_on_the_results": {"notes": ["By Löwdin's projections, V1's d orbitals hold 3.26 electrons, and dxy + dx²−y² − (dxz + dyz)/2 − dz² is −0.10, with z along the axis of Vzz; V3's d orbitals hold 3.25 electrons, and dxy + dx²−y² − (dxz + dyz)/2 − dz² is −0.08, with z along the axis of Vzz; V4's d orbitals hold 3.26 electrons, and dxy + dx²−y² − (dxz + dyz)/2 − dz² is −0.11, with z along the axis of Vzz. These counts move charge from anions to cations, so they compare only between sites with like neighbours, and to about 0.03 electron. A positive imbalance makes Vzz more positive, but uneven p orbitals, which aren't counted, often outweigh it.", "At Ag, C1, C2, C3, C4, C5, C6, C7, C8, C9, C10, O1, O2, O3, O4, O5, O6, O7, O8, O9, O10, N1, N2, H1, H2, H3, H4, H5, H6, H7 and H8, a coarser mesh of k-points may change the gradient by up to a quarter, or by 0.04 × 10²¹ V/m² where it is small.", "Where the asymmetry is near 1, Vzz's sign and axis say little.", "The remaining notes are on the crystal's structure and ground state.", "The magnetic order is undecided, since the lowest states are too close to rank with confidence.", "The ground state's Fermi level lies about 0.4 eV above a gap of about 0.4 eV, with 2 electrons between them for every 70 atoms, and about 0.3 eV below a gap of about 0.3 eV, with 2 holes between them for every 70 atoms."]}, "run_times": {"this_property": ["r²SCAN+rVV10 single point with electric field gradients, 2 runs (70 atoms, spin-polarised): 3.5 min (72 k-points) and 10 min (160 k-points) on 16 vCPUs (AMD EPYC).", "r²SCAN+rVV10 single point (70 atoms, 144 k-points, spin-polarised): 11 min on 16 vCPUs (AMD EPYC).", "Together these used 6.6 vCPU-hours."]}}